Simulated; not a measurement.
{"molecule": "Sn(vinyl)2", "what": "The cross section and rate for the ionisation of divinyltin by electrons, with its polarisability, in the gas", "formula": "C4H6Sn", "ligands": {"vinyl": "vinyl"}, "about": "Each species is calculated as one molecule in vacuum, in its lowest form found. Molecules are chosen to fill series, and some have never been made.", "series": ["The ions of M(vinyl)2, in the gas", "The ions of Sn(vinyl)X, in the gas", "The ions of SnX2, in the gas", "The ions of SnH₂₋ₙ(vinyl)ₙ, in the gas", "The ions of SnMe₂₋ₙ(vinyl)ₙ, in the gas", "The ions of Sn(vinyl)ₙ, in the gas"], "method": {"structure": "The lowest form found of the neutral, a singlet, from starts that the learned potential OrbMol-v2 proposed. It was relaxed in ωB97X-D3(BJ), in PySCF.", "cross_section": "The binary-encounter-Bethe (BEB) model of Kim and Rudd (Phys. Rev. A 50, 3954), a formula with no fitted constant, on the binding and kinetic energies of Hartree–Fock orbitals from PySCF 2.15.1. Those are in def2-TZVP. The level with the largest share (94%) of the orbital that ωB97X-D3(BJ)'s ion lacks is moved to ωB97M-V's vertical ionisation energy, as is any that lies above that, and the others keep Hartree–Fock's energies, which are often too deep. The rates depend strongly on those levels, so they're rougher than the peak. It's the total over all the ions that a collision gives, but leaves out excitation followed by autoionisation. Orbitals of like energies are listed together. Atoms beyond Ne have that basis uncontracted, and SBKJC core potentials, after Huo and Kim (Chem. Phys. Lett. 319, 576). Ionisation from those cores is left out.", "on_G₀W₀'s_levels": "The same sum, on ωB97X-D3(BJ)'s orbitals in that basis, with their binding energies from PySCF's G₀W₀ (density-fitted, by analytic continuation), and with no level moved. Each estimates a band of the photoelectron spectrum, without spin–orbit coupling, though beyond about 20 eV a real band often breaks up into satellites. Levels that DFT puts deeper than 40 eV only keep DFT's energies, and are marked so. A level's make-up is Löwdin's, in the free atoms' orbitals.", "dipole_and_polarisability": "ωB97M-V without its VV10 term, in PySCF, with all electrons in x2c-TZVPPall and diffuse functions. The polarisability is the electronic part alone, from the dipole in small static fields."}, "checks_against_measurements": ["On 13 measured peak cross sections of main-group molecules (etchants, CO2 and halides of Si, Ga, Ge and Sn), BEB on Hartree–Fock's levels is off by a mean of 1.54 Å² (20.6%), and it misses the limits that were set beforehand (20% in values, 50% in their differences, and 85% of those with the right sign). Its mean signed error is -9.8%, and its largest is 3.71 Å². Its differences between related molecules are 38% off, and 10 of the 11 that are clearly not zero have the right sign. On those 13, BEB on G₀W₀'s levels is off by 22.7%, and misses the limits too. On 7 more (alcohols, oxides of nitrogen and C2H2), which are too few to judge, the two are off by 12.5% and 20.6%, or 16.1% and 19.5% with a rough value for SiMe4.", "The rates, and the cross sections away from the peak, aren't checked.", "On 240 measured photoelectron bands up to 20 eV, of 50 small closed-shell molecules with no metal (matched in order), G₀W₀ is off by a mean of 0.24 eV (1.6%) and at most 1.0 eV, which passes the limit of 3% that was set beforehand. On 58 measured first bands of closed shells, many with heavy atoms, G₀W₀ is off by a mean of 0.15 eV (1.3%) and at most 0.5 eV, which passes the limit of 3% that was set beforehand. Radicals' aren't checked.", "On 16 measured polarisabilities (of hydrides, halides, three metallocenes and OsO4), ωB97M-V is off by a mean of 0.31 Å³ (3.6%), which passes the limit of 6% that was set beforehand, as do its trends. It had no case like this one, so this counts as unchecked."], "vertical_ionisation_energy_eV": {"ωB97M-V": 8.12, "PBE0-D3(BJ)": 7.99, "r²SCAN-D4": 7.93, "B2GP-PLYP-D3(BJ)": 8.12, "CCSD(T)": 8.22}, "Hartree–Fock_orbitals_[binding_eV,kinetic_eV,electrons]": [[8.3, 15.8, 2, "moved to the ionisation energy"], [10.1, 25.4, 2], [10.5, 23.6, 2], [10.6, 29.5, 2], [14.0, 23.7, 2], [14.9, 33.5, 2], [16.1, 31.2, 2], [17.0, 26.1, 2], [17.5, 21.4, 2], [20.6, 34.0, 2], [21.2, 31.2, 2], [27.9, 40.3, 4], [305.5, 435.9, 8]], "BEB_cross_section_Å²": {"10 eV": 0.617, "12 eV": 1.89, "15 eV": 3.84, "20 eV": 6.96, "30 eV": 11.2, "50 eV": 14.1, "70 eV": 14.3, "100 eV": 13.5, "200 eV": 10.2, "500 eV": 5.79, "1000 eV": 3.46}, "its_peak": {"eV": 63, "Å²": 14.4}, "BEB_rate_coefficient_for_Maxwellian_electrons_m³_per_s": {"kT = 2 eV": {"value": 9.2e-16, "with_the_methods'_highest_and_lowest_ionisation_energies": [8.8e-16, 1e-15]}, "kT = 3 eV": {"value": 5.6e-15, "with_the_methods'_highest_and_lowest_ionisation_energies": [5.4e-15, 5.9e-15]}, "kT = 5 eV": {"value": 2.8e-14, "with_the_methods'_highest_and_lowest_ionisation_energies": [2.8e-14, 2.9e-14]}, "kT = 10 eV": {"value": 1.2e-13, "with_the_methods'_highest_and_lowest_ionisation_energies": [1.2e-13, 1.2e-13]}}, "on_G₀W₀'s_levels": {"G₀W₀_levels_[binding_eV,kinetic_eV,electrons,make-up]": [[8.3, 17.6, 2, "43% Sn 5p, 25% Sn 5s"], [10.0, 28.7, 4, "79% C 2p"], [10.4, 25.3, 2, "92% C 2p"], [13.2, 25.0, 2, "44% C 2p, 35% H 1s"], [13.6, 34.3, 2, "63% C 2p, 31% H 1s"], [14.7, 31.6, 2, "66% C 2p"], [15.6, 26.3, 2, "68% C 2p, 26% H 1s"], [16.0, 20.4, 2, "62% C 2p"], [18.5, 35.0, 2, "33% H 1s, 32% C 2s"], [18.9, 31.4, 2, "32% C 2s, 30% C 2p"], [23.9, 40.8, 4, "66% C 2s"], [279.4, 435.5, 8, "99% C 1s", "DFT's"]], "BEB_cross_section_Å²": {"10 eV": 0.515, "12 eV": 1.85, "15 eV": 3.94, "20 eV": 7.47, "30 eV": 12.1, "50 eV": 15.2, "70 eV": 15.4, "100 eV": 14.5, "200 eV": 10.9, "500 eV": 6.2, "1000 eV": 3.7}, "its_peak": {"eV": 62, "Å²": 15.5}, "BEB_rate_coefficient_for_Maxwellian_electrons_m³_per_s": {"kT = 2 eV": 8.8e-16, "kT = 3 eV": 5.6e-15, "kT = 5 eV": 2.9e-14, "kT = 10 eV": 1.3e-13}, "agreement": "Its first level, at 8.30 eV, is 2% above ωB97M-V's vertical ionisation energy. Its peak is 8% above that on Hartree–Fock's levels, and its rate at kT = 3 eV is 1% above theirs."}, "in_ωB97M-V": {"dipole_moment_D": 0.38, "mean_polarisability_Å³": 14.8}, "atoms_in_ωB97X-D3(BJ)_Å": "Sn 0.000 0.000 0.000; C 0.737 -2.945 0.147; C 1.223 -1.729 0.405; H 1.300 -3.860 0.328; H -0.262 -3.085 -0.264; H 2.231 -1.661 0.816; C 1.120 2.762 0.597; C 1.437 1.467 0.657; H 0.152 3.095 0.224; H 1.798 3.554 0.913; H 2.423 1.203 1.042", "run_times": ["ωB97X-D3(BJ) relaxations of a neutral species, with its vibrations, and its single points in four functionals and with spin–orbit coupling, and its ions at that structure, its Hartree–Fock orbitals and its dipole in small fields, in PySCF (11 atoms): 623 s on 8 vCPUs (AMD EPYC).", "ωB97X-D3(BJ) single points of a neutral and its cation, with the neutral's Hartree–Fock orbitals and G0W0 levels, in PySCF (11 atoms): 60 s on 4 vCPUs (Intel Xeon)."]}